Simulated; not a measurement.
{"formula": "C14H17NO", "space_group": "P-1", "property": "refractive index and optical absorption", "method": {"name": "r²SCAN+rVV10 by independent particles, moved to HSE06's gap, without excitons, local fields, phonons or spin–orbit coupling", "program": "dft", "known_error": "In our tests on three crystals of molecules or rare-gas atoms the refractive index was 6 to 9% too high, partly because their relaxed cells are denser than the measured ones."}, "notes": ["Local fields, which are strong in a molecule or a molecular ion, would lower the index most along its bonds, and can halve the birefringence, though they hardly changed a carbonate's.", "The onsets rest on HSE06's gap, which is too narrow in such crystals, and leave out excitons, which lower a real edge and so take back much of that error, or reverse it. In our two tests, that gap lay 0.3 and 0.4 eV above the measured edge of absorption.", "Coordinates of k are in the reciprocal axes of the conventional cell.", "The remaining notes are on the crystal's structure and ground state.", "In a crystal of molecules, the gap in r²SCAN+rVV10 was typically 35 to 45% narrower than by G₀W₀ in our tests."], "values": {"refractive_index_at_long_wavelengths": 1.79, "electronic_permittivity": 3.19, "refractive_index_at_589_nm": 1.84, "refractive_index_at_589_nm_by_polarisation": {"at 23° from b": 1.63, "at 14° from c": 1.87, "at 28° from a": 2.01}, "birefringence_at_long_wavelengths": 0.319, "birefringence_at_589_nm": 0.386, "abbe_number": 18, "onset_of_direct_absorption_at_1_per_μm_eV": 3.98, "onset_above_band_gap_eV": 0.02, "onset_of_direct_absorption_at_10_per_μm_eV": 4.06, "direct_absorption_at_589_nm_per_μm": 0, "efficiency_of_an_ideal_solar_cell_0.5_μm_thick_by_direct_absorption_percent": 0.0}, "structure": {"cell": {"a": 6.554, "b": 8.225, "c": 11.072, "alpha": 68.45, "beta": 81.39, "gamma": 81.85}, "sites": [["C", "2i", 0.0008, 0.2688, 0.4317], ["C", "2i", 0.0308, 0.7493, 0.7849], ["C", "2i", 0.0377, 0.1997, 0.6716], ["C", "2i", 0.0467, 0.2591, 0.0889], ["C", "2i", 0.0865, 0.7734, 0.9972], ["C", "2i", 0.0899, 0.2791, 0.2983], ["C", "2i", 0.1232, 0.1828, 0.5429], ["C", "2i", 0.1968, 0.8066, 0.3061], ["C", "2i", 0.1938, 0.6593, 0.5475], ["C", "2i", 0.2522, 0.2976, 0.0426], ["C", "2i", 0.2932, 0.3195, 0.2502], ["C", "2i", 0.3001, 0.6644, 0.4174], ["C", "2i", 0.3409, 0.3053, 0.9079], ["C", "2i", 0.3715, 0.3282, 0.1247], ["H", "2i", 0.0017, 0.8567, 0.0489], ["H", "2i", 0.0753, 0.3263, 0.6705], ["H", "2i", 0.1146, 0.0971, 0.7495], ["H", "2i", 0.1374, 0.6497, 0.0722], ["H", "2i", 0.1872, 0.786, 0.7482], ["H", "2i", 0.2241, 0.8357, 0.9413], ["H", "2i", 0.233, 0.9352, 0.3004], ["H", "2i", 0.2407, 0.3925, 0.835], ["H", "2i", 0.2565, 0.7924, 0.2128], ["H", "2i", 0.279, 0.59, 0.6317], ["H", "2i", 0.2984, 0.5349, 0.4098], ["H", "2i", 0.3554, 0.1763, 0.8981], ["H", "2i", 0.3916, 0.3433, 0.3111], ["H", "2i", 0.4637, 0.684, 0.4112], ["H", "2i", 0.494, 0.3531, 0.8834], ["H", "2i", 0.4688, 0.0354, 0.4007], ["H", "2i", 0.5294, 0.3604, 0.0895], ["O", "2i", 0.404, 0.0207, 0.6343], ["N", "2i", 0.2983, 0.0971, 0.5242]], "relaxed_in": "r²SCAN+rVV10", "starting_structure": "a measured one from the Crystallography Open Database"}, "ground_state": {"method": "r²SCAN+rVV10", "program": "dft", "energy_above_hull_meV_per_atom": 175, "magnetic_order": "none"}, "notes_on_the_results": {"notes": ["Every transition is moved up by 0.83 eV, which makes the least direct gap 3.98 eV, as in HSE06. That is also its band gap, to within 0.02 eV.", "The transition across r²SCAN+rVV10's least direct gap, at the zone-boundary point k = (0.5, 0.5, 0), is forbidden or nearly so: its Kane energy 2|p|²/m is under 0.01 eV. The first transition at that point whose mean Kane energy is 1 eV or more lies 0.17 eV higher. But absorption is strong just above that gap, so the transition across the least direct gap doesn't describe the edge.", "Some polarisation reaches 1 per μm at 3.98 eV, and each has done so by 4.63 eV. But they don't all reach it at once until 4.87 eV.", "Up to 11 eV, the mean ε₂, smoothed by 0.1 eV, has peaks of 3.8 at 4.3 eV, 2.5 at 5.1 eV, 4.3 at 5.9 eV and 0.68 at 7.9 eV.", "The remaining notes are on the crystal's structure and ground state.", "Its volume ends 10% smaller and its cell's b ends 6% shorter than in the measured structure from which it began. The calculation leaves out thermal and zero-point expansion."]}, "run_times": {"this_property": ["HSE06 single point with band energies (66 atoms, 12 k-points, bands at 7 k-points): 29 s on 16 vCPUs (AMD EPYC).", "r²SCAN+rVV10 single point with independent-particle optics (66 atoms, 36 k-points, 228 bands, k·p interpolation between the k-points): 44 s on 16 vCPUs (AMD EPYC).", "r²SCAN+rVV10 single point with independent-particle optics (66 atoms, 36 k-points, 1 k-point for the optics, 88 empty bands): 26 s on 16 vCPUs (AMD EPYC).", "Together these used 26 vCPU-minutes."]}}